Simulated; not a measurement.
{"formula": "RhCuZn2", "space_group": "I4/mmm", "property": "relaxed structure and formation energy", "method": {"name": "r²SCAN", "program": "dft", "known_error": "On alloys and other crystals with few anions or none in our tests, it missed measured formation enthalpies by 0.05 eV per atom and volumes by 1.5% on average. Its competing phases and elements may have used any of our builds. Put on one zero, their energies agreed within 0.13 meV per atom in nine of ten, but about one magnetic run in fifty ended in another state."}, "notes": ["A learned potential took the relaxation's first steps, and DFT finished it. No distortion of lower symmetry was looked for, except any that an order of spins or orbitals brings, so the crystal may be unstable against one.", "The hull is built from a list of measured and predicted phases of these elements, in the same method. Most of those were relaxed by a learned potential and then loosely by DFT, which in a few left the potential's cell as it was.", "In our tests the cohesive energies of 22 transition metals missed by 0.4 eV per atom on average, and a compound carries its elements' errors in proportion.", "The states at the Fermi level are averaged over about 0.1 eV.", "The formation energy is relative to fcc Rh, fcc Cu and hcp Zn."], "caution": "Some of these results are doubtful; see the notes after them.", "structure": {"cell": {"a": 3.907, "c": 6.768}, "sites": [["Rh", "2a", 0, 0, 0], ["Cu", "2b", 0, 0, 0.5], ["Zn", "4d", 0, 0.5, 0.25]], "relaxed_in": "r²SCAN", "before_relaxation": {"source": "a calculated one from the Open Quantum Materials Database", "space_group": "I4/mmm", "cell": {"a": 3.945, "c": 6.853}, "sites": [["Rh", "2a", 0, 0, 0], ["Cu", "2b", 0, 0, 0.5], ["Zn", "4d", 0, 0.5, 0.25]]}}, "values": {"formation_energy_eV_per_atom": -0.322, "energy_above_hull_meV_per_atom": 38, "cohesive_energy_eV_per_atom": 3.39, "band_gap_eV": 0.0, "states_at_fermi_level_per_eV_per_atom": 0.25, "unenhanced_sommerfeld_coefficient_mJ_per_K2_per_mol_of_atoms": 0.6, "density_g_per_cm3": 9.55, "volume_Å3_per_atom": 12.91, "magnetic_order": "none", "dimensions_of_bonding": 3, "is_polar": false, "nearest_neighbours_Å": {"Cu–Zn": 2.58, "Rh–Zn": 2.58}, "neighbours": {"Rh": "8 Zn at 2.58 Å and 4 Cu at 2.76 Å [cuboctahedron]", "Cu": "8 Zn at 2.58 Å and 4 Rh at 2.76 Å [cuboctahedron]", "Zn": "4 Rh at 2.58 Å, 4 Cu at 2.58 Å and 4 Zn at 2.76 Å [cuboctahedron]"}, "shortest_distances_of_other_pairs_Å": {"Rh–Rh": 3.91, "Cu–Cu": 3.91}, "lowest_mixture_of_other_formulas": [{"formula": "Rh2CuZn3", "space_group": "Cmmm", "share_of_atoms": 0.536, "formation_energy_eV_per_atom": -0.398, "structure_is_from": "Alexandria"}, {"formula": "Rh2Zn5", "space_group": "Pbam", "share_of_atoms": 0.25, "formation_energy_eV_per_atom": -0.411, "structure_is_by_analogy": true}, {"formula": "Cu3Zn", "space_group": "Pm-3m", "share_of_atoms": 0.214, "formation_energy_eV_per_atom": -0.076, "structure_is_by_analogy": true}], "energy_above_that_mixture_meV_per_atom": 10}, "notes_on_the_results": {"notes": ["The crystal lies 38 meV per atom above another structure of this formula, one from OQMD in space group P4/mmm. That structure has a formation energy of −0.360 eV per atom and 12.9 Å³ per atom, and is listed with 4 atoms in its primitive cell. On its own mesh of k-points, that structure's gap is zero in r²SCAN.", "No lower state came from starting with parallel spins."]}, "run_times": {"relaxation_and_ground_state": ["The learned potential PET-MAD, first guess at the structure, which DFT may not use (4 atoms): 8 s on 4 vCPUs (AMD EPYC).", "r²SCAN single point, 4 runs (4 atoms): from 5 s (200 k-points, spin-polarised) to 8 s (600 k-points, spin-polarised, light settings) on 4 vCPUs, summing to 24 s.", "r²SCAN relaxation (4 atoms, 800 k-points, 6 steps): 13 s on 4 vCPUs (AMD EPYC).", "r²SCAN relaxation (4 atoms, 4,500 k-points, 5 steps): 11 s on 16 vCPUs (AMD EPYC).", "r²SCAN single point with band energies (4 atoms, 800 k-points, bands at 336 k-points): 10 s on 4 vCPUs (AMD EPYC).", "Together these used 6.6 vCPU-minutes."]}}